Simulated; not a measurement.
{"material": "amorphous InGaZnO₄", "defect": "Sr in place of Zn", "method": "These results are calculated by density functional theory, in the hybrid HSE06 unless a key names another functional. The film is modelled by 6 periodic cells, with no surface, which were chosen from 8 for a low energy and a wide gap. First the learned potential PET-MAD-S 1.6 quenched them from the melt at about 60 K/ps, with springs to keep hot anions from pairing. r²SCAN then aged each by keeping whichever of over 100 local disturbances lowered it, and r²SCAN+rVV10 relaxed it to zero stress. Plain r²SCAN then relaxed its atoms once more. Each site is a random Zn atom of a cell. The film only relaxes about the defect, and isn't melted or annealed with it, so an impurity that was there during growth may be bonded otherwise. Our plane-wave PAW DFT code relaxed each charge at fixed volume and spin, first in r²SCAN (500 eV) from distorted starts and from the neighbouring charges' structures, and then in HSE06 (450 eV) from the best of those, at the k-point (¼, ¼, ¼), with Γ too for the band edges. Spin–orbit coupling and zero-point motion are left out. Charged cells have Kumagai and Oba's correction, and vertical levels that of Gake et al., both in our own code, with the film's dielectric constants from perturbation theory in r²SCAN, at Γ in one to three of its cells.", "known_error": "In our tests, mostly on vacancies, H and main-group guests in oxides and nitrides, a site's thermodynamic level in HSE06 moved by 0.05 eV in VASP at the same structures (root mean square), by 0.2 in a cell four times as large, and by 0.2 with 60% more starts, which moved a mean of six sites by 0.1. Most hardly moved, and a few by 1 eV or more. Those starts moved HSE06's vertical levels by 0.4 eV, and formation energies in both HSE06 and r²SCAN by 0.2, apart from two sites in Si₃N₄. Where we compared them, HSE06's gaps of such cells lay from about 1.5 eV under measured ones (SiO₂ and AlN) to about 1 over (Nb₂O₅), so whether a level near an edge is in a real film's gap isn't settled.", "check_against_measurements": "In HSE06, eleven vertical levels in amorphous oxides were 0.9 eV from measured absorption, photoemission and detrapping energies (root mean square), which misses our bar of 0.6, though an absorption also has the attraction that these leave out. The error in a change was 1.2 eV, against 2.1 for predicting none. HSE06's thermodynamic levels in two silicate glasses failed against redox potentials in melts: under 80% of pairs were in order, and changes were worse than predicting none. A melt compensates each charge and these cells don't, and the errors follow the defect's charge, by about 1 eV for each unit.", "definitions": "A level is the Fermi level at which two relaxed charges are equal in energy, whatever barrier lies between them. A vertical level keeps the atoms of its first charge, and has no attraction between electron and hole. Each method's edges are its own highest filled and lowest empty levels of the same cell with nothing added. They can be tail states, and they and the film's own traps can lie on the miscoordinated atoms that a fast quench leaves. U is the level at which a charge gains an electron less that at which it loses one. It is given only at sites where every carrier is on or beside the defect, and the spin on the Sr changes in both steps with no bond between anions made or broken, so its mean needn't be the difference of the mean levels. A carrier counts as spread if under about half of it lies in a sphere of 15 atoms' volume. So small a cell can't hold a shallow, hydrogen-like state. A state with no unpaired electron is spin-restricted. Each method has its own state of each charge, which is the lowest that it found, except that one with a spread carrier has to be 0.7 eV lower to count, and one with a carrier trapped elsewhere 0.5 eV. Charges that weren't tried can be lower, as the film itself can trap further carriers. A bond is any contact within 0.45 Å of the covalent radii's sum that no third atom bridges at over 80°. Formation energies have the Fermi level at the method's own valence edge, and exchange atoms with fcc Sr and hcp Zn. They leave out what the glass itself gained, where undoing the defect shows a gain. If the Sr held all the change, its formal valence would be the charge plus 2. An atom's spin or share is that in its Voronoi cell.", "charges_tried": ["+1", "0", "−1"], "site": "3 of 6", "place_angstrom": [9.83, 5.36, 3.58], "bonds_of_the_Zn_that_was_there_in_r2scan": "O at 2.00, O at 2.11, O at 2.14, O at 2.18, O at 2.19 Å", "the_host_cells_atoms_by_number_of_bonds_in_r2scan": {"Ga": {"4": 9, "5": 6}, "In": {"5": 5, "6": 10}, "O": {"3": 24, "4": 36}, "Zn": {"4": 10, "5": 5}}, "structure_before_relaxing_made_from_the_r2scan_host": {"lattice_angstrom": [[11.193, -0.262, -0.136], [-0.263, 10.803, -0.078], [-0.131, -0.079, 10.673]], "positions_angstrom": {"Ga1": [0.13, 7.38, 0.63], "Ga2": [2.57, 9.74, 6.59], "Ga3": [3.86, 1.04, 4.49], "Ga4": [5.54, 6.13, 0.78], "Ga5": [6.96, 1.76, 7.5], "Ga6": [9.32, 9.32, 11.38], "Ga7": [7.17, 3.53, 2.09], "Ga8": [4.3, 9.15, 3.38], "Ga9": [9.48, 0.46, 6.67], "Ga10": [1.56, 3.1, 3.45], "Ga11": [9.74, 8.74, 3.86], "Ga12": [3.21, 8.13, 0.65], "Ga13": [6.94, 7.1, 3.56], "Ga14": [5.36, 2.3, 10.32], "Ga15": [8.97, 8.47, 6.85], "In16": [2.09, 1.77, 6.79], "In17": [7.76, 2.2, 4.61], "In18": [4.68, 3.79, 7.03], "In19": [1.55, 6.71, 3.29], "In20": [4.29, 6.9, 5.77], "In21": [10.52, 3.91, 1.05], "In22": [4.56, 4.21, 3.6], "In23": [0.8, 10.43, 9.0], "In24": [10.08, 5.67, 8.34], "In25": [3.47, 1.12, 1.37], "In26": [7.38, 5.16, 6.05], "In27": [1.71, 4.87, 6.41], "In28": [4.36, 10.01, 8.98], "In29": [6.05, 9.75, 5.97], "In30": [10.47, 2.58, 8.89], "O31": [6.67, 5.79, 10.16], "O32": [5.87, 8.57, 9.52], "O33": [6.16, 5.68, 4.44], "O34": [0.9, 1.2, 2.87], "O35": [2.98, 0.22, 8.07], "O36": [9.38, 7.53, 10.98], "O37": [10.04, 7.03, 6.79], "O38": [8.85, 4.21, 4.88], "O39": [2.71, 8.86, 9.72], "O40": [5.22, -0.16, 4.45], "O41": [5.42, 5.82, 7.2], "O42": [2.51, 4.77, 2.8], "O43": [8.6, 4.72, 1.95], "O44": [3.66, 4.84, 5.39], "O45": [9.15, 9.92, 8.02], "O46": [8.77, 7.16, 3.83], "O47": [5.62, 4.69, 1.85], "O48": [3.22, 7.77, 4.12], "O49": [0.42, 6.83, 9.6], "O50": [-0.2, 3.56, 3.12], "O51": [3.35, 2.34, 3.22], "O52": [8.77, 1.85, 7.92], "O53": [-0.13, 6.12, 1.99], "O54": [9.45, 4.27, 9.84], "O55": [0.45, 5.91, 4.91], "O56": [8.03, 5.49, 7.95], "O57": [7.86, 10.2, 0.2], "O58": [9.86, 1.55, 5.19], "O59": [4.2, 8.91, 6.79], "O60": [9.37, 9.59, 5.44], "O61": [5.9, 2.95, 8.68], "O62": [3.92, 3.08, 0.32], "O63": [7.15, 2.77, 0.35], "O64": [11.04, 4.04, 7.35], "O65": [5.83, 8.32, 4.36], "O66": [7.58, 0.6, 5.98], "O67": [0.3, 1.29, 7.91], "O68": [6.65, 3.17, 6.26], "O69": [9.58, 9.92, 2.47], "O70": [3.78, 6.37, 0.36], "O71": [10.19, 1.86, 0.18], "O72": [6.25, 0.13, 8.1], "O73": [2.97, 10.47, 2.74], "O74": [1.63, 8.0, 1.54], "O75": [8.46, 1.89, 2.61], "O76": [1.28, 3.08, 5.32], "O77": [-0.26, 9.97, 10.75], "O78": [1.03, 9.05, 7.35], "O79": [1.89, 1.07, 10.51], "O80": [2.33, 6.77, 6.89], "O81": [4.07, 2.02, 6.03], "O82": [2.71, 3.54, 7.93], "O83": [0.37, 8.59, 4.12], "O84": [4.63, 8.82, 1.57], "O85": [7.16, 8.22, 7.02], "O86": [6.14, 2.79, 3.45], "O87": [6.78, 7.31, 1.72], "O88": [5.08, 0.62, 0.07], "O89": [1.14, 3.99, 0.0], "O90": [2.34, 0.1, 5.33], "Zn91": [2.28, 2.82, 9.67], "Zn92": [7.39, 9.79, 8.87], "Zn93": [10.49, 3.36, 5.53], "Zn94": [0.44, 1.03, 1.0], "Zn95": [2.74, 4.76, 0.84], "Zn96": [8.29, 6.26, 0.84], "Zn97": [6.44, 6.92, 8.48], "Zn98": [6.34, 9.05, 0.74], "Zn99": [7.48, 4.16, 9.4], "Zn100": [1.2, 10.24, 3.52], "Zn101": [8.39, 1.27, 0.77], "Zn102": [10.22, 1.29, 3.25], "Zn103": [0.48, 7.66, 5.94], "Zn104": [1.86, 7.53, 8.55], "Sr105": [9.83, 5.36, 3.58]}}, "gap_in_hse06_ev": 2.7, "gap_in_r2scan_ev": 1.5, "levels": [{"charges": "+1/0", "above_valence_edge_in_hse06_ev": 0.41, "below_conduction_edge_in_hse06_ev": 2.29, "above_valence_edge_in_r2scan_ev": -0.08, "notes_on_hse06": ["Here the spin changes on the atoms beside the Sr, and hardly on the Sr itself."]}, {"charges": "0/−1", "above_valence_edge_in_hse06_ev": null, "below_conduction_edge_in_hse06_ev": null, "notes_on_hse06": ["Here there is no value, as a carrier is spread over the cell at charge −1."]}], "vertical_levels": [{"from_charge": "+1", "to_charge": "0", "above_valence_edge_in_hse06_ev": 1.72, "below_conduction_edge_in_hse06_ev": 0.98}], "states_in_hse06": [{"charge": "+1", "unpaired_electrons": 1, "carriers": "on or beside the defect", "lowest_of_the_charges_tried_at_fermi_levels": "below 0.41 eV", "formation_energy_in_r2scan_ev": -2.93, "correction_included_in_hse06_ev": 0.26, "bonds_of_the_added_Sr": "O at 2.32, O at 2.36, O at 2.43, O at 2.44, O at 2.48, O at 2.94 Å", "atoms_with_most_spin": [{"atom": "O50", "spin": 0.51, "from_the_added_atom_angstrom": 2.9, "bonds": "Ga at 1.88, Zn at 2.13, In at 2.13, Sr at 2.94 Å"}, {"atom": "O34", "spin": 0.41, "from_the_added_atom_angstrom": 5.2, "bonds": "Zn at 1.97, Zn at 2.01, Ga at 2.09, Zn at 2.25 Å"}], "other_minima": [{"uncorrected_energy_over_this_in_hse06_ev": 0.13, "unpaired_electrons": 1, "carriers": "some trapped elsewhere in the film"}], "unpaired_electrons_tried_in_either_method": [1], "starts": {"HSE06": 3, "r²SCAN": 14}, "largest_force_ev_per_angstrom": 0.021, "relaxed_positions_of_atoms_that_moved_over_0.15_angstrom": {"Ga10": [1.73, 3.19, 3.51], "Ga11": [9.64, 9.0, 3.86], "Ga13": [6.78, 7.17, 3.57], "O33": [6.41, 5.56, 4.32], "O34": [0.96, 1.37, 2.83], "O36": [9.43, 7.56, 11.3], "O37": [9.97, 6.98, 6.64], "O38": [8.85, 4.02, 5.1], "O46": [8.51, 7.6, 3.84], "O48": [3.04, 7.93, 4.28], "O49": [0.3, 6.95, 9.57], "O50": [-0.05, 3.43, 2.99], "O53": [0.1, 6.0, 1.89], "O55": [0.77, 6.04, 5.0], "O60": [9.5, 9.64, 5.55], "O65": [5.59, 8.19, 4.5], "O69": [9.66, 10.16, 2.46], "O80": [2.59, 6.6, 7.18], "O83": [0.19, 8.59, 4.03], "Zn93": [10.48, 3.2, 5.73], "Zn103": [0.43, 7.79, 5.88], "Sr105": [9.81, 5.63, 3.74]}}, {"charge": "0", "unpaired_electrons": 0, "lowest_of_the_charges_tried_at_fermi_levels": "above 0.41 eV", "formation_energy_in_r2scan_ev": -3.01, "bonds_of_the_added_Sr": "O at 2.32, O at 2.39, O at 2.43, O at 2.44, O at 2.48, O at 2.63 Å", "unpaired_electrons_tried_in_either_method": [0], "starts": {"HSE06": 1, "r²SCAN": 6}, "largest_force_ev_per_angstrom": 0.027, "relaxed_positions_of_atoms_that_moved_over_0.15_angstrom": {"Ga11": [9.65, 8.99, 3.83], "O33": [6.37, 5.57, 4.34], "O36": [9.39, 7.57, 11.18], "O37": [9.98, 6.98, 6.65], "O38": [8.83, 4.0, 5.12], "O46": [8.56, 7.55, 3.83], "O48": [3.11, 7.88, 4.24], "O49": [0.32, 6.96, 9.55], "O53": [0.08, 6.08, 1.84], "O55": [0.79, 6.1, 5.01], "O65": [5.65, 8.2, 4.49], "O69": [9.56, 10.14, 2.42], "O80": [2.65, 6.56, 7.21], "O83": [0.22, 8.65, 4.01], "Zn93": [10.49, 3.19, 5.73], "Zn103": [0.4, 7.84, 5.84], "Sr105": [9.86, 5.55, 3.73]}}, {"charge": "−1", "unpaired_electrons": 1, "carriers": "some spread over the cell", "bonds_of_the_added_Sr": "O at 2.32, O at 2.39, O at 2.43, O at 2.44, O at 2.48, O at 2.64 Å", "atoms_with_most_spin": [{"atom": "In23", "spin": 0.04, "from_the_added_atom_angstrom": 7.2, "bonds": "O at 2.10, O at 2.19, O at 2.20, O at 2.22, O at 2.23, O at 2.53 Å"}], "unpaired_electrons_tried_in_either_method": [1], "starts": {"HSE06": 2, "r²SCAN": 11}, "largest_force_ev_per_angstrom": 0.013, "relaxed_positions_of_atoms_that_moved_over_0.15_angstrom": {"Ga11": [9.64, 9.0, 3.84], "O33": [6.38, 5.57, 4.34], "O36": [9.38, 7.57, 11.2], "O37": [9.98, 6.97, 6.64], "O38": [8.84, 4.01, 5.12], "O46": [8.55, 7.56, 3.85], "O48": [3.1, 7.89, 4.25], "O49": [0.31, 6.97, 9.56], "O53": [0.08, 6.1, 1.84], "O55": [0.8, 6.09, 5.01], "O60": [9.5, 9.63, 5.55], "O65": [5.65, 8.21, 4.49], "O69": [9.53, 10.15, 2.44], "O80": [2.66, 6.55, 7.23], "O83": [0.21, 8.65, 4.0], "Zn93": [10.49, 3.2, 5.71], "Zn103": [0.41, 7.83, 5.84], "Sr105": [9.86, 5.56, 3.73]}}]}